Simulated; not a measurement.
{"material": "amorphous SiO₂/largely crystalline HfO₂ with an oxide layer of 75% Po and 25% Ra", "family": "dipole layers between amorphous silica and largely crystalline hafnia", "design": {"dopant": "Ra", "codopant": "Po", "share": 75}, "added_cations_1e14_per_cm2": {"Po": 5.44, "Ra": 1.81}, "method": "Learned potentials made this structure. NEP89 quenched the two films, and PET-MAD relaxed them, and then, with every mass set to 25 u, melted the middle of the stack at 5000 K, held it at 3200 K for 4.5 ps, cooled it to 1400 K in 9 ps and then to 100 K, and relaxed it. r²SCAN at 500 eV (PAW, Γ point, dipole correction) then relaxed it for up to 12 steps, towards 0.12 eV/Å. Atoms tagged 0 stayed where the potentials put them, and those tagged 2 moved as one body. The undoped stacks' and crystalline oxides' values were calculated beforehand in the DFT code, with the same PAW files. A threshold shift is the vacuum step of a blank, which is the same stack with a layer of HfO₂, less this stack's.", "check_against_measurements": "This method missed its check: for six elements, differences between mean shifts were 0.32 V off, where 0.25 was allowed and predicting no change gives 0.44. That supports a large change's direction, and not its size. The other quantities are unchecked. No measured shift was compared for Po. No measured shift was compared for Ra.", "limits": "There is no silicon channel, gate metal or fixed charge, and the layer was put at the interface by hand. The potentials have no explicit long-range electrostatics. PET-MAD's energies favour large dipoles more than r²SCAN's do, so it probably exaggerates differences between layers. The slab's free faces can set its gap. The melt's height is fixed by an assumed volume for each oxide, which the added thickness mostly repeats.", "note": "This is one small glass. Its step scatters from glass to glass by 0.6 to 1.2 V, depending on the layer, so only the mean of many is a prediction. A state's shares are as the DFT code divides it among the atoms, and another division would give other shares.", "zero_of_the_shifts": "The blank only adds HfO₂ to HfO₂, which should shift nothing, yet its vacuum step lies 0.26 ± 0.05 V from that of the stack with no layer, for an unknown cause. So the zero of these shifts is unsure by about that much, and those from the blank were mostly more negative than the measured ones.", "threshold_shift_of_all_cells_V": {"mean": -1.266, "standard_error": 0.074, "cells": 126, "mean_from_the_stack_with_no_layer": -0.997}, "r2SCAN": {"vacuum_step_hafnia_less_silica_eV": 1.206, "slab_gap_eV": 1.523, "highest_filled_state_shares": {"Si": 0.0, "O": 0.95, "Hf": 0.05, "Po": 0.0, "Ra": 0.0}, "lowest_empty_state_shares": {"Si": 0.02, "O": 0.49, "Hf": 0.03, "Po": 0.45, "Ra": 0.0}, "threshold_shift_V": -2.367, "largest_force_left_eV_per_angstrom": 0.037, "dopants": {"Po": {"effective_coordination_number": 3.34, "oxygen_bond_angstrom": 2.056, "share_of_its_oxygens_on_Si": 0.4, "share_of_its_oxygens_on_Hf": 0.55}, "Ra": {"effective_coordination_number": 7.55, "oxygen_bond_angstrom": 2.833, "share_of_its_oxygens_on_Si": 0.47, "share_of_its_oxygens_on_Hf": 0.59}}, "Si_O_Si_bridges": 37, "oxygens_on_one_Si": 22, "O_O_bonds": 0}, "structure_from_the_learned_potentials": {"cell_angstrom": [10.5, 10.5, 30.0], "elements": "Si Si O O Si O Si O Si Si O O O O O O Si O O Si O O Si O O O O O Si O O O O Si O O Si Si O O Si O Si Si O O Si Si O O O O O O Si O O O O O O O Si O O Si O Si Si O O Si O O O O O O Hf O Hf O O O Hf O O O O O O O Hf O O Hf O O O Hf O Hf Hf Hf Hf O Hf O Hf Hf O Hf O O O O O Hf O O Hf Hf O O Hf Hf O O O O O O O O O Hf Hf O O O Hf O Hf Hf O O Po Ra Po O Ra O O O O Po Po O O O O O Po O Po O", "tags": "0101000011100001110111100100111111100110000111000101011000111001111011102221111221112111112212221111212212212112212121122121211112111222112111121111111111111111111111", "positions_angstrom": [[4.026, 0.804, 6.128], [7.649, 3.872, 11.794], [7.85, 9.579, 5.282], [7.129, 7.207, 9.996], [6.425, 9.243, 6.04], [7.815, 1.216, 8.496], [9.622, 6.257, 5.957], [5.628, 2.714, 8.776], [4.405, 8.046, 10.413], [2.75, 2.5, 10.973], [0.188, 8.364, 10.547], [0.784, 2.546, 5.437], [5.471, 4.987, 5.488], [0.204, 5.222, 5.257], [9.85, 6.064, 7.576], [4.741, 7.337, 8.99], [6.896, 2.058, 9.559], [8.457, 1.115, 18.658], [6.724, 6.075, 7.549], [6.118, 6.445, 9.007], [10.404, 4.387, 9.691], [3.488, 3.686, 10.116], [0.168, 4.189, 11.312], [9.876, 7.841, 5.61], [8.093, 5.905, 5.448], [2.798, 7.959, 10.7], [2.8, 4.302, 5.376], [1.184, 4.244, 7.45], [6.561, 9.938, 10.896], [6.154, 2.255, 17.95], [1.359, 6.593, 8.982], [2.262, 1.465, 9.791], [9.31, 3.608, 12.005], [4.678, 3.965, 9.06], [5.594, 5.094, 9.733], [3.598, 0.368, 7.662], [8.024, 10.09, 8.406], [1.521, 8.118, 9.656], [5.075, 9.495, 10.345], [4.524, 2.376, 5.972], [1.084, 0.961, 5.74], [5.212, 10.276, 5.656], [9.383, 9.387, 5.852], [7.031, 0.554, 15.386], [5.693, 1.021, 14.588], [8.188, 10.321, 14.443], [1.238, 4.073, 5.838], [2.177, 0.593, 8.45], [4.113, 4.438, 7.629], [6.827, 6.796, 14.62], [6.049, 7.687, 5.641], [4.904, 7.165, 11.751], [2.629, 0.649, 5.26], [7.909, 9.612, 9.95], [7.025, 4.634, 19.89], [6.734, 9.429, 7.642], [9.28, 9.691, 7.457], [1.032, 0.646, 7.328], [7.603, 3.325, 10.256], [1.41, 3.211, 11.574], [1.88, 9.485, 8.902], [10.432, 10.447, 5.159], [4.257, 4.004, 6.072], [7.559, 5.486, 11.914], [6.682, 9.22, 12.308], [9.941, 7.902, 16.634], [10.062, 7.081, 15.246], [0.467, 5.274, 8.47], [1.498, 9.988, 16.509], [6.755, 3.092, 12.85], [8.464, 7.95, 17.247], [6.55, 6.152, 5.955], [5.437, 9.884, 24.029], [7.903, 8.464, 22.686], [2.888, 10.007, 24.142], [3.237, 4.951, 18.221], [6.909, 3.149, 20.645], [0.008, 1.254, 22.048], [4.838, 2.652, 13.789], [10.411, 10.035, 24.185], [9.739, 1.46, 23.832], [1.592, 0.705, 15.471], [0.171, 8.408, 22.187], [8.563, 4.69, 16.169], [9.506, 4.798, 23.7], [3.665, 2.056, 12.214], [5.615, 4.795, 19.04], [1.225, 6.813, 20.419], [5.641, 4.464, 16.163], [0.234, 4.814, 22.097], [2.999, 6.665, 24.07], [7.927, 4.612, 22.516], [3.886, 4.797, 20.27], [0.503, 3.124, 23.979], [8.372, 6.49, 24.16], [6.659, 10.069, 22.459], [4.26, 2.68, 19.601], [2.182, 3.318, 20.466], [5.253, 4.946, 22.017], [6.83, 7.266, 12.768], [5.467, 1.408, 22.224], [1.086, 8.455, 19.379], [4.142, 8.347, 23.581], [1.832, 3.12, 22.453], [5.932, 1.584, 19.876], [2.655, 8.374, 22.166], [1.544, 10.07, 22.536], [0.476, 7.3, 17.751], [4.194, 1.16, 23.833], [2.516, 1.396, 19.456], [2.679, 2.285, 17.659], [9.564, 8.139, 23.737], [0.312, 6.55, 24.041], [5.322, 8.542, 21.837], [2.733, 4.912, 22.226], [0.036, 2.776, 14.424], [5.72, 1.851, 24.841], [4.59, 8.497, 19.873], [4.228, 0.076, 19.766], [8.59, 3.07, 24.541], [6.868, 6.439, 22.643], [9.805, 0.636, 20.139], [7.978, 0.98, 23.111], [1.158, 4.736, 15.764], [4.262, 5.048, 23.735], [8.356, 2.759, 17.386], [10.449, 9.416, 16.285], [4.881, 7.28, 16.523], [10.306, 2.758, 17.118], [3.418, 3.124, 23.904], [9.645, 9.28, 19.336], [2.993, 8.05, 18.524], [0.493, 1.876, 19.42], [5.491, 6.876, 24.017], [2.672, 1.256, 22.312], [1.626, 6.574, 22.472], [1.508, 2.647, 15.995], [7.125, 10.433, 20.447], [5.95, 4.403, 24.521], [6.847, 10.219, 16.747], [4.493, 3.407, 17.487], [8.165, 4.319, 18.747], [7.719, 9.497, 18.372], [6.78, 2.917, 23.602], [1.705, 10.275, 18.069], [8.812, 7.683, 12.424], [9.207, 6.842, 10.674], [0.219, 4.718, 19.2], [9.124, 1.473, 13.476], [6.222, 8.348, 18.878], [0.85, 8.742, 13.458], [6.48, 1.058, 10.777], [4.669, 4.659, 13.256], [2.738, 6.82, 13.946], [2.43, 8.784, 15.903], [2.938, 6.896, 16.784], [9.952, 4.97, 14.724], [7.291, 6.056, 20.618], [7.84, 1.971, 15.642], [3.617, 2.966, 15.393], [10.497, 0.41, 12.617], [0.399, 5.685, 11.88], [3.274, 5.76, 12.412], [3.989, 6.704, 20.461], [6.641, 6.154, 16.573], [1.383, 10.192, 20.498]]}, "structure_after_r2SCAN": {"cell_angstrom": [10.5, 10.5, 30.0], "elements": "Si Si O O Si O Si O Si Si O O O O O O Si O O Si O O Si O O O O O Si O O O O Si O O Si Si O O Si O Si Si O O Si Si O O O O O O Si O O O O O O O Si O O Si O Si Si O O Si O O O O O O Hf O Hf O O O Hf O O O O O O O Hf O O Hf O O O Hf O Hf Hf Hf Hf O Hf O Hf Hf O Hf O O O O O Hf O O Hf Hf O O Hf Hf O O O O O O O O O Hf Hf O O O Hf O Hf Hf O O Po Ra Po O Ra O O O O Po Po O O O O O Po O Po O", "tags": "0101000011100001110111100100111111100110000111000101011000111001111011102221111221112111112212221111212212212112212121122121211112111222112111121111111111111111111111", "positions_angstrom": [[4.026, 0.804, 6.128], [7.698, 3.897, 11.773], [7.85, 9.579, 5.282], [7.217, 7.187, 9.945], [6.425, 9.243, 6.04], [7.815, 1.216, 8.496], [9.622, 6.257, 5.957], [5.628, 2.714, 8.776], [4.434, 8.052, 10.426], [2.769, 2.5, 10.963], [0.212, 8.383, 10.501], [0.784, 2.546, 5.437], [5.471, 4.987, 5.488], [0.204, 5.222, 5.257], [9.85, 6.064, 7.576], [4.78, 7.354, 8.999], [6.905, 2.07, 9.559], [8.575, 1.119, 18.614], [6.724, 6.075, 7.549], [6.152, 6.455, 9.016], [10.407, 4.394, 9.683], [3.492, 3.681, 10.086], [0.2, 4.219, 11.298], [9.876, 7.841, 5.61], [8.093, 5.905, 5.448], [2.823, 7.961, 10.68], [2.8, 4.302, 5.376], [1.184, 4.244, 7.45], [6.574, 9.954, 10.91], [6.297, 2.274, 17.878], [1.374, 6.587, 8.969], [2.248, 1.47, 9.784], [9.352, 3.632, 11.968], [4.691, 3.975, 9.058], [5.601, 5.105, 9.732], [3.598, 0.368, 7.662], [8.024, 10.09, 8.406], [1.552, 8.119, 9.641], [5.089, 9.509, 10.356], [4.524, 2.376, 5.972], [1.084, 0.961, 5.74], [5.212, 10.276, 5.656], [9.383, 9.387, 5.852], [7.186, 0.576, 15.3], [5.821, 1.014, 14.513], [8.333, 10.352, 14.333], [1.238, 4.073, 5.838], [2.177, 0.593, 8.45], [4.113, 4.438, 7.629], [6.962, 6.806, 14.626], [6.049, 7.687, 5.641], [4.946, 7.175, 11.749], [2.629, 0.649, 5.26], [7.91, 9.615, 9.949], [7.176, 4.663, 19.82], [6.734, 9.429, 7.642], [9.28, 9.691, 7.457], [1.032, 0.646, 7.328], [7.628, 3.342, 10.23], [1.463, 3.277, 11.56], [1.904, 9.478, 8.869], [10.432, 10.447, 5.159], [4.257, 4.004, 6.072], [7.607, 5.507, 11.902], [6.695, 9.228, 12.313], [10.048, 7.926, 16.576], [10.186, 7.076, 15.198], [0.467, 5.274, 8.47], [1.598, 9.99, 16.422], [6.844, 3.08, 12.818], [8.56, 7.954, 17.167], [6.55, 6.152, 5.955], [5.58, 9.918, 23.94], [8.045, 8.499, 22.598], [3.03, 10.042, 24.053], [3.398, 5.004, 18.114], [7.02, 3.184, 20.578], [0.151, 1.303, 21.951], [4.929, 2.634, 13.755], [10.553, 10.069, 24.096], [9.881, 1.495, 23.743], [1.681, 0.7, 15.36], [0.307, 8.448, 22.081], [8.665, 4.714, 16.15], [9.648, 4.832, 23.61], [3.703, 2.043, 12.174], [5.77, 4.833, 18.951], [1.382, 6.833, 20.332], [5.761, 4.504, 16.104], [0.392, 4.836, 22.017], [3.141, 6.699, 23.981], [8.069, 4.647, 22.426], [4.039, 4.843, 20.217], [0.645, 3.158, 23.89], [8.514, 6.525, 24.071], [6.801, 10.103, 22.37], [4.399, 2.717, 19.475], [2.347, 3.336, 20.379], [5.394, 4.974, 21.917], [6.882, 7.279, 12.803], [5.609, 1.443, 22.134], [1.188, 8.473, 19.344], [4.284, 8.381, 23.492], [1.974, 3.154, 22.364], [6.038, 1.615, 19.837], [2.797, 8.408, 22.077], [1.686, 10.105, 22.447], [0.602, 7.348, 17.684], [4.336, 1.195, 23.744], [2.647, 1.433, 19.366], [2.811, 2.314, 17.556], [9.706, 8.174, 23.648], [0.454, 6.584, 23.952], [5.469, 8.564, 21.75], [2.875, 4.946, 22.137], [0.168, 2.807, 14.298], [5.862, 1.885, 24.752], [4.74, 8.544, 19.807], [4.332, 0.114, 19.699], [8.732, 3.104, 24.452], [7.01, 6.473, 22.554], [9.987, 0.678, 20.052], [8.12, 1.015, 23.022], [1.27, 4.736, 15.769], [4.404, 5.082, 23.646], [8.439, 2.751, 17.339], [10.532, 9.439, 16.203], [4.955, 7.274, 16.397], [10.394, 2.701, 16.992], [3.561, 3.159, 23.815], [9.751, 9.306, 19.264], [3.114, 8.125, 18.472], [0.63, 1.925, 19.311], [5.633, 6.911, 23.928], [2.814, 1.29, 22.223], [1.768, 6.609, 22.383], [1.591, 2.623, 15.936], [7.16, 10.398, 20.323], [6.093, 4.438, 24.432], [7.016, 10.24, 16.658], [4.622, 3.43, 17.422], [8.308, 4.312, 18.685], [7.835, 9.512, 18.32], [6.922, 2.952, 23.512], [1.8, 10.319, 17.968], [8.855, 7.73, 12.423], [9.272, 6.887, 10.725], [0.424, 4.732, 19.09], [9.272, 1.498, 13.402], [6.314, 8.325, 18.719], [0.972, 8.815, 13.426], [6.489, 1.073, 10.774], [4.788, 4.659, 13.178], [2.822, 6.756, 13.916], [2.512, 8.776, 15.826], [3.026, 6.925, 16.793], [10.06, 4.997, 14.769], [7.426, 6.099, 20.524], [7.956, 2.012, 15.547], [3.722, 2.98, 15.283], [10.614, 0.51, 12.428], [0.404, 5.73, 11.829], [3.37, 5.736, 12.403], [4.129, 6.742, 20.349], [6.689, 6.205, 16.614], [1.511, 10.236, 20.401]]}, "run_times": ["melt and quench of 2 cells with the learned potential PET-MAD, 64 runs (166 atoms): 2,063 to 6,003 s each on 4 vCPUs (AMD EPYC, Intel Xeon).", "r²SCAN relaxation, 128 runs (166 atoms): 557 to 3,109 s each on 16 vCPUs (AMD EPYC, Intel Xeon).", "HSE06 single point, 4 runs (166 atoms): 847 to 1,569 s each on 16 vCPUs (AMD EPYC, Intel Xeon)."]}